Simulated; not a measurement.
{"formula": "C3H5Cl3MnN2", "space_group": "C2/c", "property": "magnetic ground state among collinear orders", "method": {"name": "r²SCAN+rVV10", "program": "dft", "known_error": "On insulators without a U in our tests, it told rightly whether a magnet has a net moment or is an antiferromagnet in 124 of 135, missed measured ordered moments by 0.4 μB on average, and gave an order to 9 of 22 that really have none. Its competing phases and elements may have used one too. Put on one zero, their energies agreed within 0.13 meV per atom in nine of ten, but about one magnetic run in fifty ended in another state."}, "notes": ["The moments are spins alone, and a site's is that within a sphere whose radius is about 0.4 of its atom's shortest bond.", "A label such as Cl1 counts that element's sites, in the structure's order.", "Without a U, the gap in r²SCAN+rVV10 of a compound with moments on an open d shell can be several times too narrow."], "caution": "Some of these results are doubtful; see the notes after them.", "structure": {"cell": {"a": 22.297, "b": 3.705, "c": 20.699, "beta": 121.42}, "sites": [["Mn", "8f", 0.2063, 0.0356, 0.2965], ["C", "8f", 0.0155, 0.3941, 0.4281], ["C", "8f", 0.0835, 0.3112, 0.4858], ["C", "8f", 0.1271, 0.434, 0.461], ["N", "8f", 0.0193, 0.4424, 0.8728], ["N", "8f", 0.0866, 0.4186, 0.8928], ["H", "8f", 0.0201, 0.3345, 0.6781], ["H", "8f", 0.0353, 0.3485, 0.0787], ["H", "8f", 0.1005, 0.1796, 0.539], ["H", "8f", 0.0988, 0.3033, 0.8555], ["H", "8f", 0.1833, 0.4254, 0.4871], ["Cl", "8f", 0.0852, 0.0253, 0.2661], ["Cl", "8f", 0.1745, 0.4677, 0.6934], ["Cl", "8f", 0.2418, 0.4629, 0.8903]], "relaxed_in": "r²SCAN+rVV10", "starting_structure": "a measured one from the Crystallography Open Database"}, "values": {"magnetic_order": "antiferromagnetic", "kind_of_order_is_decided_in_this_method": true, "net_moment_μB_per_formula_unit": 0.0, "site_moments_μB": {"Mn": [4.38, -4.38], "Cl1": [0.03, -0.03]}, "list_of_orders": [{"order": "the ground state's order (spins opposed in all of the Mn–Mn pairs at 3.71 Å, none at 7.77 Å and all at 8.36 Å)", "energy_meV_per_magnetic_atom": -3.2}, {"order": "spins opposed in all of the Mn–Mn pairs at 3.71 Å, all at 7.77 Å and all at 8.36 Å", "energy_meV_per_magnetic_atom": -3.2}, {"order": "spins opposed in all of the Mn–Mn pairs at 3.71 Å, none at 7.77 Å and none at 8.36 Å", "energy_meV_per_magnetic_atom": -2.8}, {"order": "spins opposed in all of the Mn–Mn pairs at 3.71 Å, all at 7.77 Å and none at 8.36 Å", "energy_meV_per_magnetic_atom": -2.8}, {"order": "parallel spins", "energy_meV_per_magnetic_atom": 0}]}, "ground_state": {"method": "r²SCAN+rVV10", "program": "dft", "energy_above_hull_meV_per_atom": 192}, "notes_on_the_results": {"notes": ["By their coarse meshes of k-points, the list's energies can be several meV off.", "Spins are opposed in all of the Mn–Mn pairs at 3.70 Å and in half at 3.85 Å. The spins form alternating (1 1 −1) layers, 0.9 to 1.4 Å apart.", "This is the lowest state found from 13 collinear starts. The list's distances and energies, per Mn, are from rougher runs with fewer k-points, on the structure relaxed from parallel spins. With the two compared states relaxed and with the full k-points, this state lies 3.5 meV per Mn below parallel spins. The list leaves out further states, from −0.4 up."]}}